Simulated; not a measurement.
{"property": "core-level binding energies and their shifts (XPS)", "surface": "α-cristobalite SiO₂(101) with 4.9 single silanols per nm²", "species": "What this step leaves on the surface.", "step": "Co-reactant's ligand exchange, on α-cristobalite SiO₂(101) with 4.9 single silanols per nm²: first CrO₂Cl₂ binds at O–H and loses Cl as HCl; and in this step H₂O replaces the grafted group's Cl with OH, releasing HCl", "equation": "O–CrO₂Cl* + H₂O → O–CrO₂(OH)* + HCl", "notation": "A star marks what is bound to the surface. The atoms before a grafted atom count the surface's hydrogens that its ligands have taken, and it may be bonded to more.", "molecules": ["CrO₂Cl₂, dichlorodioxochromium", "H₂O, water", "HCl, hydrogen chloride"], "structure_from": "r²SCAN+rVV10 in our DFT code relaxed it, after a search with a learned potential. In that functional the step's energy is +0.09 eV, where a negative one is downhill. That doesn't show that the step occurs, and the product may have lower forms.", "series": ["Core levels after a step on α-cristobalite SiO₂(101) with 4.9 single silanols per nm²: first MO₂Cl₂ binds at O–H and loses Cl as HCl; and in this step H₂O replaces the grafted group's Cl with OH, releasing HCl, changing the central atom M"], "slab": "The slab was cut from the bulk crystal, with two sheets of tetrahedra. Its lowest layers are held at the bulk's places, and their cut bonds are capped with H. Its top was annealed with the learned potential PET-MAD-S 1.6, and r²SCAN+rVV10 then chose among several forms. Here its cell has 67 O, 32 Si, 16 H and Cr in all, on 1.63 nm², which makes 0.61 of the added species per nm².", "definition": "A binding energy is the energy that takes one electron out of that atom's core shell, with the other electrons relaxed and the nuclei held, as in the main line of an X-ray photoelectron spectrum (XPS). It counts from the clean face's vacuum level, with the substrate's own lines held where they are on the clean face, as spectra are aligned in practice. A measured spectrum counts from the sample's Fermi level, and so lies several eV lower, so it's the distances between the lines here, the substrate's included, that compare with one. A shift is this line less the other, so that a positive one is a higher binding energy. Its initial-state part is the change in the depth of the shell's Kohn–Sham level without a hole, and its final-state part is the rest, which is negative where the hole is better screened. Satellites, multiplets and vibrations are left out.", "method": "Plane-wave PAW DFT in VASP 6.6.1, in r²SCAN, HSE06 and PBEsol, all on that one structure, with a cutoff of 450 eV, real-space projectors, Gaussian smearing of 0.05 eV, the Γ point, and the Coulomb kernel cut off across the vacuum. The PAW files are O, Si_GW, H and Cr_sv. Each energy is the difference of two self-consistent total energies, with and without the hole (ΔSCF). The hole is spherical and has no spin, and the rest of the core is frozen. The runs have no spin. The electron leaves the slab. Our own classical correction turns the thin slab, with a hole in every cell, into a thick solid with one hole. It treats the hole as a charge in a layered dielectric (after Komsa and Pasquarello, Phys. Rev. Lett. 110, 095505, 2013), whose permittivity is the slab's own answer to a field in r²SCAN. With a hole the bands' fillings are held, with few or no empty bands, so VASP's warnings of too few bands and of their order are expected. The energy is minimised until a step gains under 3 meV, or for at most 16 steps (twice, if those still gain over 30), in PBEsol from the ground state's orbitals, and then in each other functional from the last one's. That aims at the state which grows out of the ground state, though where the hole pulls an empty level down, electrons can drift into it. Charges are Bader's, from critic2, and count the hole's own. They're only a rough guide to a shift, since a hole makes its atom's basin swell, and the border between two atoms of one element moves easily. So a species' gain of Bader electrons overstates what the hole draws from the slab, most of all where its atom is bonded to the surface. A bond here is a distance within about 0.4 Å of the sum of two covalent radii.", "scale": "The calculation gives only differences, so each functional is made to match one measured line of each element, which no shift depends on: Cr 2p3/2 at 574.26 eV from the Fermi level in chromium (as given by NIST Technical Note 1289), with HSE06 made to match r²SCAN on Cr(CO)6 gas instead; O 1s at 539.9 eV in H2O gas (as given by Ozaki et al., 2016); Si 2p3/2 at 107.1 eV in SiH4 gas (our estimate from the 107.3 eV that Ozaki et al., 2016 give for Si 2p, which we take for the doublet's centre). ", "known_errors": "Our lab check was on OH, water and small molecules on oxides, half of them on TiO₂. r²SCAN missed 14 measured shifts between two lines of one element in one sample by 0.30 eV on average, or 11% of their mean size (HSE06 by 0.31 eV and PBEsol by 0.29 eV), and by 1.1 at most, and had the right sign in 14 of the 14 of 0.2 eV or more. It missed 4 distances between lines of unlike elements by 0.34 eV on average, or 0.16% (HSE06 by 0.26 eV and PBEsol by 0.53 eV), and by 0.5 at most. That met our own marks. It had no case like this one, with such a species on this sort of substrate, so these values' errors may be larger. A transition metal's own line in a compound is less sure: r²SCAN missed 6 measured shifts of Ti, Cr, Fe and Co between gases by 0.45 eV on average, or 18% (HSE06 by 0.30 eV). The scale of Cr is set in a metallic crystal, and carries over to other materials less well. On such scales r²SCAN's binding energies of gases were off from measurements by -0.1 to +0.1 eV for Sn, -1.2 to -0.3 eV for Ti, -1.1 to -0.3 eV for Cr, +0.3 to +0.4 eV for Fe and +0.2 to +0.9 eV for Co (at most 0.3%), and no other element was tested. A distance between such a line and another element's has that error too, and shifts between like compounds should be surer. On the molecules by which we chose the PAW files, r²SCAN's shifts differed on average from those of all-electron PySCF, whose whole core relaxes, by 0.07 eV for Cr (1%; 2 molecules; 0.01 eV in the final-state part alone), 0.03 eV for O (2%; 8 molecules; 0.05 eV in the final-state part alone) and 0.18 eV for Si (7%; 6 molecules; 0.11 eV in the final-state part alone). In tests on a few insulators and semiconductors, a line moved by 0.03 eV on average and 0.16 at most with the holes twice as far apart, at the same coverage (21 holes, in PBEsol); by 0.03 eV on average and 0.10 at most with a thicker slab (9 holes, in PBEsol); by 0.01 eV on average and 0.08 at most with a finer k-mesh (15 holes, in PBEsol); by 0.03 eV on average and 0.13 at most with a cutoff of 600 eV and exact projectors (9 holes, in r²SCAN). Between our thin slabs of one compound, the distance of the substrate's own lines from each other varies by up to about 0.4 eV (0.7 in SrTiO₃). No shift of a surface species from a free molecule was checked against measurements, and such a one also has the error of the face's vacuum level. The lines are for this coverage, and include the field of the species in the other cells. In three PBEsol tests outside metals, a quarter of the coverage moved a line by 0.14 to 0.37 eV, or 14 to 27% of the species' change to the vacuum level. A line also depends on its structure: bonds 0.02 Å shorter moved one molecule's Hf 4f by 0.22 eV.", "substrate": {"about": "Its own lines are of a hole on one atom near the clean slab's middle, which is only 4 Å under its outermost atoms, moved by their initial-state shifts to the mean of that element's atoms there.", "binding_energy_eV": {"Si 2p3/2": {"r²SCAN": 108.64, "HSE06": 108.69, "PBEsol": 108.4}, "O 1s": {"r²SCAN": 537.97, "HSE06": 537.95, "PBEsol": 537.94}}, "electronic_permittivity_in_the_slab's_middle_in_r²SCAN": 2.2, "change_of_the_vacuum_level_from_the_clean_face's_in_r²SCAN_eV": 0.19}, "lines": [{"line": "Cr 2p3/2", "atom": "Cr1", "which_is": "Cr in CrHO3, bonded to 3 O, and to O of the surface", "atoms_like_it_with_itself": 1, "bond_lengths_ang": {"O": [1.56, 1.56, 1.75], "surface O": [1.75]}, "height_over_the_clean_face's_outermost_heavy_atom_ang": 1.3, "rerun": "So r²SCAN and HSE06 were run again from r²SCAN's own ground state, which stops sooner, with less of that transfer, and those are the values here. Where a transfer is real, the first value may be the better one. PBEsol's correction for the images takes the new dipole too. At first r²SCAN gave 585.53 eV.", "doubt": "Its energy was slow to settle, probably as electrons drifted into a level that the hole pulls down. So every functional's value may include some or all of that transfer, and a measured line may be split, or lie higher. The functionals differ by over 1 eV, which is far more than usual.", "binding_energy_eV": {"r²SCAN": 585.73, "HSE06": 586.74, "PBEsol": 585.22}, "shifts": [{"from": "free CrO2Cl2's Cr bonded to 2 O and 2 Cl", "eV": {"r²SCAN": -1.0, "HSE06": -0.87, "PBEsol": -1.05}, "initial-state_part_in_r²SCAN_eV": -0.37, "final-state_part_in_r²SCAN_eV": -0.63}], "in_r²SCAN": {"bader_charge_without_and_with_the_hole_e": [2.14, 1.91], "species'_gain_of_bader_electrons_with_the_hole": 0.43, "correction_for_the_hole's_images_already_included_eV": 2.16}}, {"line": "O 1s", "atom": "O2", "which_is": "O in CrHO3, bonded to Cr", "atoms_like_it_with_itself": 2, "bond_lengths_ang": {"Cr": [1.56]}, "height_over_the_clean_face's_outermost_heavy_atom_ang": 2.7, "doubt": "Its energy was slow to settle, probably as electrons drifted into a level that the hole pulls down. So every functional's value may include some or all of that transfer, and a measured line may be split, or lie higher. ", "binding_energy_eV": {"r²SCAN": 537.19, "HSE06": 537.41, "PBEsol": 537.23}, "shifts": [{"from": "the substrate's own line", "eV": {"r²SCAN": -0.78, "HSE06": -0.54, "PBEsol": -0.71}, "initial-state_part_in_r²SCAN_eV": 0.72, "final-state_part_in_r²SCAN_eV": -1.5}, {"from": "free CrO2Cl2's O bonded to Cr", "eV": {"r²SCAN": -1.56, "HSE06": -1.46, "PBEsol": -1.57}, "initial-state_part_in_r²SCAN_eV": -0.9, "final-state_part_in_r²SCAN_eV": -0.66}], "in_r²SCAN": {"bader_charge_without_and_with_the_hole_e": [-0.63, -0.41], "species'_gain_of_bader_electrons_with_the_hole": 0.34, "range_of_the_like_atoms'_initial-state_shifts_from_this_one_eV": [0.0, 0.28], "correction_for_the_hole's_images_already_included_eV": 2.17}}, {"line": "O 1s", "atom": "O3", "which_is": "O in CrHO3, bonded to H and Cr", "atoms_like_it_with_itself": 1, "bond_lengths_ang": {"H": [0.99], "Cr": [1.75]}, "hydrogen_bonds": ["accepted from O, 1.76 Å from the H", "donated to O, 1.69 Å from the H"], "height_over_the_clean_face's_outermost_heavy_atom_ang": 1.3, "doubt": "Its energy was slow to settle, probably as electrons drifted into a level that the hole pulls down. So every functional's value may include some or all of that transfer, and a measured line may be split, or lie higher. ", "binding_energy_eV": {"r²SCAN": 537.85, "HSE06": 537.87, "PBEsol": 537.85}, "shifts": [{"from": "the substrate's own line", "eV": {"r²SCAN": -0.13, "HSE06": -0.08, "PBEsol": -0.09}, "initial-state_part_in_r²SCAN_eV": 0.63, "final-state_part_in_r²SCAN_eV": -0.76}, {"from": "free H2O's O bonded to 2 H", "eV": {"r²SCAN": -2.05, "HSE06": -2.03, "PBEsol": -2.05}, "initial-state_part_in_r²SCAN_eV": 1.21, "final-state_part_in_r²SCAN_eV": -3.26}], "in_r²SCAN": {"bader_charge_without_and_with_the_hole_e": [-1.11, -0.73], "species'_gain_of_bader_electrons_with_the_hole": 0.26, "correction_for_the_hole's_images_already_included_eV": 2.16}}, {"line": "O 1s", "atom": "O4", "which_is": "surface O bonded to Si, and to Cr of the species", "atoms_like_it_with_itself": 1, "bond_lengths_ang": {"Si": [1.63], "species Cr": [1.75]}, "height_over_the_clean_face's_outermost_heavy_atom_ang": 0.1, "binding_energy_eV": {"r²SCAN": 537.6, "HSE06": 537.62, "PBEsol": 537.63}, "shifts": [{"from": "the substrate's own line", "eV": {"r²SCAN": -0.37, "HSE06": -0.34, "PBEsol": -0.31}, "initial-state_part_in_r²SCAN_eV": 0.44, "final-state_part_in_r²SCAN_eV": -0.81}], "in_r²SCAN": {"bader_charge_without_and_with_the_hole_e": [-1.29, -0.78], "correction_for_the_hole's_images_already_included_eV": 2.1}}], "agreement_of_the_functionals": {"shifts_whose_sign_they_agree_on": 5, "shifts_whose_sign_they_disagree_on": 0, "other_shifts_within_0.1_eV_of_zero_in_one_or_more": 1, "their_mean_span": "0.11 eV, or 11% of the shifts' mean size"}, "clean_face's_top_atoms'_binding_energies_in_r²SCAN_eV": ["O bonded to H and Si, 0.3 Å deep: 538.52", "O bonded to 2 Si, 1.3 Å deep: 538.13", "O bonded to 2 Si, 1.9 Å deep: 538.04", "O bonded to 2 Si, 2.9 Å deep: 537.98"], "structure": {"about": "In Å, with z along the outward normal. The atoms with lines are numbered, and the rest of the species and the slab's nearest atoms follow.", "cell_ang": [[12.857, 0.0, 0.0], [-2.052, 12.692, 0.0], [0.0, 0.0, 21.0]], "atoms": ["Cr1 0.00 0.00 0.00", "O2 -0.57 0.38 1.41", "O3 0.23 -1.73 -0.06", "O4 -1.15 0.50 -1.22", "O 1.37 0.70 -0.23", "H 1.09 -2.06 -0.43", "Si -1.05 1.19 -2.70", "O 2.40 -2.72 -1.27", "H -0.87 -2.71 -1.03", "H 2.48 -3.68 -1.21", "O 0.17 2.23 -2.66", "O -0.86 0.04 -3.82", "O -2.43 1.96 -3.03", "O -1.52 -3.20 -1.57", "Si 2.65 -2.03 -2.73", "O 1.32 -1.16 -3.06", "H -4.52 -0.44 -0.92"]}, "run_times": ["the ground state of a slab in VASP, in PBEsol and then r²SCAN and then HSE06, with its answer to a field (116 atoms): 1,228 s on 16 vCPUs (Intel Xeon).", "a core hole of a slab in VASP, in PBEsol and then r²SCAN and then HSE06, 4 runs (116 atoms): 778 to 1,069 s each on 16 vCPUs (AMD EPYC, Intel Xeon).", "a core hole of a slab in VASP, in r²SCAN and then HSE06 (116 atoms): 935 s on 16 vCPUs (Intel Xeon)."]}